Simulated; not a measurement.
{"formula": "Ti2Pd3Pt", "space_group": "Cmmm", "property": "Bader charges", "method": {"name": "r²SCAN, with Bader's analysis of the density", "program": "our DFT code", "known_error": "In our tests on over 100 crystals, our DFT code's and VASP's mean charges of an element differed by 0.01 e in the median, and by about 0.3 e at most, in perchlorates, where our DFT code's match a calculation with all the electrons."}, "notes": ["Sites are numbered by element in the order of the structure's list, and are given only where an element's atoms differ by 0.05 e or more.", "A Bader charge is not an oxidation state: in a salt it's usually smaller, and in an alloy it also counts how the atoms share the space.", "Our own script averages the atoms' charges, and gives any maximum of the density on a bond between two like atoms of a non-metal or metalloid to those atoms.", "Electrons between the atoms, as in an electride, count as an atom's unless the density has a maximum there.", "The values leave out spin–orbit coupling.", "The remaining notes are on the crystal's structure and ground state.", "r²SCAN can give a metal moments that are too large, or that the real one lacks, and can choose the wrong order."], "values": {"mean_charges_e": {"Ti": 1.46, "Pd": -0.67, "Pt": -0.89}, "charges_of_unlike_sites_e": {"Pd1": -0.42, "Pd2": -0.8}, "mean_basin_volumes_Å3": {"Ti": 10.0, "Pd": 17.2, "Pt": 18.8}}, "structure": {"cell": {"a": 3.912, "b": 11.881, "c": 3.898}, "sites": [["Ti", "4i", 0, 0.3414, 0], ["Pd", "2c", 0.5, 0, 0.5], ["Pd", "4j", 0, 0.1695, 0.5], ["Pt", "2a", 0, 0, 0]], "relaxed_in": "r²SCAN", "starting_structure": "a calculated one from the Alexandria database"}, "ground_state": {"method": "r²SCAN", "program": "our DFT code", "energy_above_hull_meV_per_atom": 86, "magnetic_order": "ferromagnetic"}, "run_times": {"this_property": ["Our DFT code, r²SCAN single point with Bader charges (6 atoms, 1,080 k-points, spin-polarised): 48 s on 16 vCPUs (Intel Xeon)."]}}